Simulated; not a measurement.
{"formula": "CoRh2Ir", "space_group": "Cm", "property": "altermagnetism and spin splitting", "method": {"name": "r²SCAN", "program": "dft", "known_error": "Its classing of a given order agreed with a second analysis for all 137 antiferromagnets in our tests, so it is as sure as the calculated order and structure."}, "notes": ["The values leave out spin–orbit coupling.", "The remaining notes are on the crystal's structure and ground state.", "r²SCAN puts the magnetic metals Cr, Fe and Co too low in energy beside many of their compounds, so one that has been made can seem unstable, most of all where that element is among its competing phases.", "r²SCAN can give a metal moments that are too large, or that the real one lacks, and can choose the wrong order."], "values": {"is_altermagnet": false, "largest_spin_moment_within_a_sphere_μB": 2.1}, "structure": {"cell": {"a": 8.777, "b": 2.672, "c": 4.608, "beta": 100.39}, "sites": [["Co", "2a", 0, 0, 0], ["Rh", "2a", 0.2514, 0, 0.7575], ["Rh", "2a", 0.4973, 0, 0.4962], ["Ir", "2a", 0.7467, 0, 0.25]], "relaxed_in": "r²SCAN", "starting_structure": "a calculated one from the Alexandria database"}, "ground_state": {"method": "r²SCAN", "program": "dft", "energy_above_hull_meV_per_atom": 41, "magnetic_order": "antiferromagnetic"}, "notes_on_the_results": {"notes": ["In the calculated order, spins are parallel out to 2.67 Å, and opposed in half of the Co–Co pairs at 4.59 Å and in all at 4.61 Å. The real crystal's pattern can be another.", "It isn't an altermagnet, since a translation takes one spin's atoms to the other's, which makes the two spins' bands the same at every k-point. None of the orders that were searched is one."]}}